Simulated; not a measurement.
{"material": "amorphous Ba₀.₈Ga₀.₂O₀.₈N₀.₂ on 3C-SiC", "family": "amorphous insulators on silicon, germanium and other cubic channels", "design": {"channel": "3C-SiC", "host": "Ba", "guest": "Ga", "share": 0.2, "nitrogen": 0.2}, "what": "band alignment of amorphous Ba₀.₈Ga₀.₂O₀.₈N₀.₂ and 3C-SiC(001), as the mean of 10 stacks", "method": "A stack is periodic, with two abrupt interfaces on 3C-SiC(001), and has no native oxide, interlayer, hydrogen or fixed charge. Both of the channel's faces end in Si. The insulator has just enough extra anions to take the electrons of the faces' cut bonds. The insulator was melted and quenched between the faces by the learned potential PET-MAD, with every mass set to 25 u, under restraints that keep the channel whole, its back bonds free of anions, the anions apart and the film unpolarised. Then r²SCAN relaxed it for up to about eight steps at one k-point, with the channel's inner planes held, and lined up the two sides by the potentials at their atoms. The insulator's edges are medians over 5 cells of the glass alone, which PET-MAD quenched and r²SCAN relaxed. They are from PBE0 with 1/ε∞ of exact exchange, in one snapshot of PET-MAD's zero-point and 300 K vibrations. The channel's edges are HSE06's at r²SCAN's lattice, with the valence edge raised as spin–orbit coupling raises r²SCAN's. The code is our DFT code, but for the channel's lattice and spin–orbit shift and the glass's ε∞, which are VASP's. The optical permittivity is from r²SCAN in VASP.", "check_against_measurements": {"summary": "This method failed its check, against internal photoemission from one group on 12 channels and photoemission from seven groups on silicon. Between channels, a change in the insulator's conduction edge over the channel's valence edge was 0.68 eV off (root mean square), where 0.5 was allowed and predicting no change gives 0.70. A change of insulator was 0.69 eV off for electrons, against 0.64, and 0.87 for holes, against 0.92. Without silica, both were about twice as far off as predicting no change. Against internal photoemission, the conduction edges of insulators other than silica lay 0.5 eV too low on silicon, on average, and 0.5 eV too high on germanium. Barriers for holes were 0.7 eV too high on average, and Al₂O₃'s and HfO₂'s on silicon 0.9 to 2.3 eV too high. Nine of the alloy channels weren't compared, SiGe among them. The channel's gap, which the barrier for electrons subtracts, is unchecked, as are the density, the permittivity and the bonds.", "properties": {}}, "caveats": ["The potential feels no long-range field, and it sets where the ions near the interface end up, and so the interface's dipole. Melting eight pairs again in r²SCAN moved their mean barriers by up to 0.7 eV, and the standard errors leave that out.", "A stack has a gap if r²SCAN gives it over 0.3 eV at its one k-point. The others are averaged in, and the mean is unsound if they are the majority.", "By our own rule, a cell is partly crystallised if its cations' strongest Bragg peak is over half a perfect crystal's. Glassy ones have 0.15 to 0.4 of it, and some lie between.", "The hybrid's gaps of these glasses can miss those of real films by about 2 eV either way. Silica's is 9.9 eV against a measured 8.9 (Afanas'ev and Stesmans, 2000)."], "percent_of_stacks_with_a_gap": 60.0, "channel_gap_ev": 2.221, "values": {"electron_barrier_ev": 0.769, "hole_barrier_ev": -0.463, "insulator_gap_ev": 2.527}, "standard_errors_of_sampling": {"electron_barrier_ev": 0.262, "hole_barrier_ev": 0.23, "insulator_gap_ev": 0.176}, "standard_deviation_between_stacks_ev": 0.511, "with_the_glass_edges_from": {"r2scan": {"electron_barrier_ev": 0.34, "hole_barrier_ev": -1.216}, "hse06": {"electron_barrier_ev": 0.53, "hole_barrier_ev": -0.717}, "dielectric_dependent_pbe0_at_rest": {"electron_barrier_ev": 0.872, "hole_barrier_ev": -0.329}}, "partly_crystallised_but_counted_with_the_rest": {"stacks": "0 of 10", "cells_of_the_glass": "0 of 5"}, "definitions": "The barrier for holes is the channel's valence edge less the insulator's, and that for electrons is the insulator's conduction edge less the channel's. By our own rule, the glass's valence edge passes over one filled level for every 20 anions, which in oxides usually puts it 0.2 to 0.7 eV under the highest, and with nitrogen can put it further. Its conduction edge passes over up to as many empty levels that are spread over fewer than ten atoms.", "run_times": ["r²SCAN and HSE06 on the channel's crystal in our DFT code (8 atoms): 9 s on 16 vCPUs (AMD EPYC).", "melt, quench and vibrations of the glass with PET-MAD, 6 runs (100 atoms): 781 to 1,252 s each on 4 vCPUs (Intel Xeon).", "r²SCAN relaxation of the glass in our DFT code, 5 runs (100 atoms): 362 to 1,220 s each on 16 vCPUs (AMD EPYC, Intel Xeon).", "levels of the glass in our DFT code, once with HSE06 and twice with dielectric-dependent PBE0, 5 runs (100 atoms): 340 to 682 s each on 16 vCPUs (AMD EPYC, Intel Xeon).", "r²SCAN relaxation of the glass in our DFT code, with no result: 716 s on 16 vCPUs (Intel Xeon).", "melt and quench of the insulator on the channel with PET-MAD, 10 runs (228 atoms): 716 to 1,786 s each on 16 vCPUs (AMD EPYC, Intel Xeon).", "r²SCAN relaxation of the stack in our DFT code, 10 runs (228 atoms): 194 to 569 s each on 16 vCPUs (Intel Xeon)."]}